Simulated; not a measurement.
{"material": "amorphous Al₀.₇Si₀.₃O₁.₂N₀.₃ on monolayer WSe₂", "family": "amorphous insulators on monolayer channels", "design": {"channel": "WSe2", "host": "Al", "guest": "Si", "share": 0.3, "nitrogen": 0.2}, "what": "one periodic stack of amorphous Al₀.₇Si₀.₃O₁.₂N₀.₃ and monolayer WSe₂, with two interfaces", "formula": "Al42W12H8N18O76Se24Si18", "method": "A stack is periodic, with one perfect trigonal prismatic sheet of 12 formula units between the two faces of a film of the insulator. The film was melted and quenched alone by the learned potential PET-MAD, with every mass set to 25 u, and four hydrogens on each face, which extra anions balance (two H₂O in an oxide). Restraints kept it within 21 Å, the anions apart, and each hydrogen on an anion near its face. That potential, with D3's dispersion, laid the sheet on the film and set the stack's height. Then r²SCAN+rVV10 relaxed its atoms for up to about eight steps at Γ, and r²SCAN at one other k-point lined up the sheet and the film's middle by the potentials at their atoms. The insulator's edges are medians over 6 cells of the glass alone, which PET-MAD quenched and r²SCAN relaxed. They are from PBE0 with 1/ε∞ of exact exchange, in one snapshot of PET-MAD's zero-point and 300 K vibrations. The sheet is cut from the 2H crystal, as r²SCAN+rVV10 relaxes that. Its edges are the free sheet's in HSE06, each moved as spin–orbit coupling moves r²SCAN's. The code is our DFT code, but for the crystal, the spin–orbit shifts and the glass's ε∞, which are VASP's. VASP is version 6.6.1, in our patched build r9 for the channel, and our patched build r10 for the permittivity. Stacks and cells of the glass are tested by their structures, with limits of our own, and those that fail are left out of the means. A stack fails if its film flew apart in the melt, if its film is polarised, if it holds a molecule of N₂, or if it partly crystallised. A cell of the glass fails for either of the last two reasons, and also counts as partly crystallised if neighbouring cations' bond-order vectors q₆ overlap by over 0.5 on average. One with a bond between two anions is also run in r²SCAN on 2×2×2 k-points, and fails unless it has a gap of at least 0.5 eV there. Any that fail several tests are counted under only one. The method's own check against measurements was made without these tests. A film counts as polarised if its ions' formal charges, such as −2 for O, add up to a dipole of over 15 e Å, or if its potential varies by over 1 eV with depth. That potential is r²SCAN's at the atoms, less the bulk glass's, averaged over each of six layers 3 Å deep, and without the part that the two surfaces share in the median of this design's films. PET-MAD gives forces in two ways, as the gradient of its energy and by a quicker direct prediction, which needn't agree with it. The glass alone was quenched with the gradient. The stacks, and the glasses in the method's own check against measurements, were quenched with the direct forces.", "check_against_measurements": {"summary": "This method failed its check, against 20 barriers for holes by photoemission on MoS₂ and WS₂ of one or more layers. A change of insulator was 1.31 eV off (root mean square), where 0.5 was allowed and predicting no change gives 1.28. The values were 1.0 eV off, and the worst, one each of TiO₂ and ZnO, 2.5 eV. Three changes of channel on silica were 0.95 eV off, against 0.57. Six conduction edges by internal photoemission were from 0.4 eV too low to 1.4 eV too high. These figures are from before hydrogen was tethered to the anions in the melt. The channel's gap, which the barrier for electrons subtracts, is unchecked, as are the density, the permittivity and the bonds.", "properties": {}}, "caveats": ["A stack has a gap if r²SCAN gives it over 0.3 eV at its one k-point. The others are averaged in, and the mean is unsound if they are the majority.", "By our own rule, a cell is partly crystallised if its cations' strongest Bragg peak is over half a perfect crystal's. Glassy ones have 0.15 to 0.4 of it, and some lie between.", "The hybrid's gaps of these glasses can miss those of real films by about 2 eV either way. Silica's is 9.9 eV against a measured 8.9 (Afanas'ev and Stesmans, 2000).", "The quick quench leaves defects in some films, such as molecules of water, or silicon with under four anions."], "caution": "Some of these results are doubtful; see the notes after them.", "this_stack": {"electron_barrier_ev": 1.511, "hole_barrier_ev": 3.305, "r2scan_gap_at_one_k_point_ev": 2.275}, "mean_of_all_stacks": {"electron_barrier_ev": 1.739, "hole_barrier_ev": 3.08, "percent_with_a_gap": 100.0}, "stacks_in_the_mean": "7 of 16", "partly_crystallised": false, "strongest_bragg_peak_of_the_cations": 0.159, "closest_pair_across_without_hydrogen": {"atoms": "Se–O", "angstrom": 3.05}, "hydrogens_on_no_anion": 0, "oxygens_with_two_or_more_hydrogens": 0, "silicons_with_under_four_anions": 1, "quench_ps": 15.0, "structure_from_learned_potential": {"lattice_angstrom": [[11.424, 0.0, 0.0], [-5.712, 9.894, 0.0], [0.0, 0.0, 26.298]], "sites_fractional": [["W", 0.1647, 0.6949, 0.0654], ["Se", 0.8338, 0.3628, 0.0004], ["Se", 0.8331, 0.3624, 0.1264], ["W", 0.3321, 0.0305, 0.0653], ["Se", 0.0004, 0.6959, 0.0015], ["Se", 0.9976, 0.6951, 0.128], ["W", 0.1662, 0.1959, 0.0642], ["Se", 0.8332, 0.8615, 0.0008], ["Se", 0.8323, 0.8628, 0.1268], ["W", 0.3331, 0.5283, 0.0645], ["Se", 0.0005, 0.1958, 0.0001], ["Se", 0.9994, 0.1952, 0.1272], ["W", 0.4987, 0.8611, 0.0646], ["Se", 0.167, 0.5303, 0.0013], ["Se", 0.1655, 0.5273, 0.1275], ["W", 0.4991, 0.3623, 0.0643], ["Se", 0.166, 0.0287, 0.0013], ["Se", 0.1651, 0.0297, 0.1282], ["W", 0.6655, 0.695, 0.064], ["Se", 0.3329, 0.3623, 0.0009], ["Se", 0.3329, 0.3616, 0.1279], ["W", 0.8338, 0.0295, 0.0635], ["Se", 0.4986, 0.6953, 0.001], ["Se", 0.4998, 0.6951, 0.1277], ["W", 0.6664, 0.1961, 0.0632], ["Se", 0.3308, 0.8634, 0.0039], ["Se", 0.3325, 0.8625, 0.1284], ["W", 0.8326, 0.529, 0.0639], ["Se", 0.4982, 0.1951, 0.0009], ["Se", 0.5011, 0.1964, 0.127], ["W", 0.9997, 0.8625, 0.0645], ["Se", 0.6659, 0.5285, 0.0007], ["Se", 0.6661, 0.5289, 0.1274], ["W", 0.9998, 0.3615, 0.0638], ["Se", 0.6648, 0.0271, 0.0005], ["Se", 0.666, 0.0295, 0.1259], ["Al", 0.1355, 0.7795, 0.68], ["Si", 0.9646, 0.6949, 0.8597], ["O", 0.5439, 0.3036, 0.4294], ["O", 0.0973, 0.8576, 0.3927], ["O", 0.8943, 0.3563, 0.3892], ["O", 0.9269, 0.549, 0.5967], ["O", 0.3167, 0.4123, 0.6706], ["O", 0.4663, 0.8464, 0.6307], ["O", 0.452, 0.0866, 0.369], ["O", 0.7721, 0.7633, 0.2507], ["O", 0.1491, 0.6489, 0.4332], ["Al", 0.342, 0.9352, 0.7527], ["Al", 0.4152, 0.5254, 0.7212], ["O", 0.5316, 0.6709, 0.7653], ["Al", 0.0505, 0.6877, 0.3968], ["Al", 0.6611, 0.1831, 0.5759], ["N", 0.2818, 0.5252, 0.4811], ["Si", 0.0335, 0.5124, 0.6181], ["O", 0.2233, 0.7653, 0.7347], ["O", 0.4273, 0.6624, 0.3309], ["Si", 0.6742, 0.5339, 0.6667], ["O", 0.571, 0.5425, 0.5628], ["O", 0.4327, 0.2981, 0.3418], ["O", 0.8651, 0.8662, 0.407], ["O", 0.0874, 0.3434, 0.8253], ["Si", 0.8351, 0.2508, 0.4399], ["Al", 0.6211, 0.91, 0.5938], ["O", 0.3801, 0.0582, 0.4868], ["O", 0.7957, 0.6765, 0.6438], ["Al", 0.0301, 0.3259, 0.3681], ["Si", 0.3833, 0.7891, 0.8407], ["Al", 0.6743, 0.0586, 0.7094], ["Al", 0.2101, 0.993, 0.6129], ["N", 0.2545, 0.2866, 0.2728], ["O", 0.917, 0.3439, 0.4872], ["O", 0.1772, 0.076, 0.552], ["O", 0.4155, 0.764, 0.4237], ["Al", 0.4405, 0.9869, 0.6465], ["N", 0.5202, 0.302, 0.2459], ["Al", 0.5515, 0.1978, 0.4738], ["Al", 0.0519, 0.1771, 0.4551], ["Al", 0.5266, 0.3632, 0.5708], ["Si", 0.4492, 0.7916, 0.3637], ["Si", 0.6387, 0.8185, 0.7909], ["O", 0.9817, 0.7239, 0.7162], ["O", 0.3626, 0.5957, 0.5998], ["O", 0.6191, 0.8866, 0.3686], ["O", 0.4166, 0.4775, 0.4053], ["O", 0.7822, 0.5206, 0.2927], ["O", 0.9008, 0.1542, 0.4259], ["N", 0.8012, 0.0292, 0.2363], ["Al", 0.68, 0.3433, 0.2749], ["O", 0.0184, 0.9985, 0.2495], ["O", 0.4574, 0.2314, 0.7183], ["Al", 0.9803, 0.3134, 0.5407], ["Si", 0.523, 0.2487, 0.3721], ["O", 0.2829, 0.9369, 0.6716], ["O", 0.0663, 0.852, 0.8451], ["N", 0.0094, 0.4955, 0.7607], ["O", 0.1629, 0.6508, 0.643], ["Si", 0.4198, 0.3388, 0.2826], ["N", 0.0533, 0.8355, 0.6262], ["O", 0.4984, 0.9888, 0.7149], ["Al", 0.3229, 0.9647, 0.3323], ["N", 0.3109, 0.7526, 0.5189], ["Al", 0.1554, 0.0968, 0.2901], ["O", 0.5788, 0.012, 0.551], ["Si", 0.6833, 0.6864, 0.5338], ["O", 0.0895, 0.0691, 0.3543], ["O", 0.7612, 0.8055, 0.8135], ["O", 0.186, 0.5379, 0.2557], ["Si", 0.8493, 0.1787, 0.2647], ["Al", 0.9029, 0.1776, 0.6388], ["Al", 0.8478, 0.4767, 0.3541], ["O", 0.3795, 0.9117, 0.8146], ["N", 0.342, 0.3265, 0.5772], ["O", 0.3371, 0.4279, 0.7787], ["N", 0.9817, 0.2542, 0.3016], ["Al", 0.0844, 0.4933, 0.8307], ["O", 0.2332, 0.1795, 0.8411], ["O", 0.1001, 0.4711, 0.57], ["Al", 0.1886, 0.2479, 0.6674], ["N", 0.5458, 0.5642, 0.8611], ["Si", 0.2872, 0.6757, 0.4604], ["N", 0.2834, 0.6246, 0.8178], ["O", 0.6592, 0.803, 0.5602], ["O", 0.6673, 0.6649, 0.4723], ["Si", 0.1738, 0.2181, 0.5683], ["O", 0.9112, 0.9412, 0.7], ["Al", 0.1619, 0.3762, 0.283], ["Al", 0.8926, 0.5765, 0.7527], ["O", 0.847, 0.6873, 0.8977], ["O", 0.3258, 0.6162, 0.7076], ["Si", 0.0367, 0.9574, 0.3969], ["O", 0.8381, 0.9431, 0.3207], ["O", 0.7338, 0.4896, 0.717], ["O", 0.5943, 0.2692, 0.5369], ["O", 0.8372, 0.2272, 0.5813], ["O", 0.7151, 0.9619, 0.7561], ["O", 0.3495, 0.7762, 0.9014], ["O", 0.1984, 0.2145, 0.7329], ["N", 0.6788, 0.6764, 0.3584], ["O", 0.733, 0.2424, 0.7175], ["Al", 0.4244, 0.4847, 0.6159], ["N", 0.0372, 0.5968, 0.8713], ["O", 0.2583, 0.0254, 0.2892], ["Al", 0.6092, 0.2815, 0.6849], ["Si", 0.8609, 0.9256, 0.2605], ["O", 0.8502, 0.6161, 0.8118], ["O", 0.1446, 0.3175, 0.4156], ["O", 0.8639, 0.5982, 0.4043], ["Al", 0.9158, 0.3384, 0.7225], ["Al", 0.9307, 0.8177, 0.6765], ["Al", 0.1719, 0.2663, 0.7981], ["Al", 0.2743, 0.5861, 0.5441], ["Al", 0.4199, 0.568, 0.8198], ["Al", 0.395, 0.9326, 0.5314], ["N", 0.6128, 0.3933, 0.6322], ["N", 0.2399, 0.016, 0.7613], ["Al", 0.2102, 0.6163, 0.7523], ["Al", 0.7053, 0.6237, 0.2912], ["O", 0.1745, 0.4682, 0.3417], ["O", 0.019, 0.0759, 0.7972], ["O", 0.2939, 0.2761, 0.4721], ["O", 0.5831, 0.1508, 0.6366], ["O", 0.5431, 0.826, 0.8349], ["Al", 0.3366, 0.6856, 0.6482], ["Al", 0.9147, 0.6948, 0.5924], ["Si", 0.2976, 0.4097, 0.4451], ["Al", 0.2539, 0.1105, 0.489], ["Al", 0.7273, 0.6612, 0.8499], ["N", 0.0676, 0.2068, 0.6167], ["O", 0.0298, 0.598, 0.3384], ["O", 0.2439, 0.1264, 0.6584], ["Al", 0.9035, 0.0346, 0.748], ["O", 0.5521, 0.571, 0.6744], ["O", 0.6755, 0.3202, 0.3443], ["Al", 0.1963, 0.6242, 0.3181], ["O", 0.0896, 0.0401, 0.4524], ["Si", 0.2943, 0.1415, 0.7206], ["Al", 0.7611, 0.6714, 0.4201], ["Al", 0.1269, 0.0039, 0.8123], ["O", 0.9196, 0.1829, 0.7129], ["O", 0.7315, 0.026, 0.6457], ["O", 0.8363, 0.7153, 0.5412], ["Al", 0.4912, 0.5628, 0.3514], ["N", 0.7543, 0.2462, 0.248], ["Si", 0.7379, 0.8483, 0.3633], ["N", 0.3213, 0.8069, 0.3343], ["O", 0.0698, 0.2271, 0.5206], ["O", 0.6772, 0.1687, 0.4508], ["O", 0.3511, 0.9895, 0.5856], ["O", 0.9725, 0.3856, 0.6578], ["O", 0.5204, 0.5082, 0.2894], ["H", 0.4713, 0.2155, 0.2256], ["H", 0.694, 0.1926, 0.2182], ["H", 0.1968, 0.5664, 0.2206], ["H", 0.7227, 0.9937, 0.2117], ["H", 0.3847, 0.8611, 0.9189], ["H", 0.3288, 0.2142, 0.8442], ["H", 0.1142, 0.6442, 0.8969], ["H", 0.5158, 0.5044, 0.8924]]}, "structure_after_r2scan": {"lattice_angstrom": [[11.424, 0.0, 0.0], [-5.712, 9.894, 0.0], [0.0, 0.0, 26.298]], "sites_fractional": [["W", 0.1735, 0.7348, 0.0637], ["Se", 0.842, 0.4027, 0.9988], ["Se", 0.8407, 0.4023, 0.1261], ["W", 0.3406, 0.0699, 0.0634], ["Se", 0.009, 0.7356, 0.9996], ["Se", 0.0069, 0.7348, 0.1271], ["W", 0.1742, 0.2351, 0.0635], ["Se", 0.8417, 0.9011, 0.9993], ["Se", 0.8418, 0.9012, 0.1261], ["W", 0.3423, 0.5687, 0.0633], ["Se", 0.0081, 0.235, 0.9995], ["Se", 0.0072, 0.2347, 0.1271], ["W", 0.5074, 0.9004, 0.063], ["Se", 0.1746, 0.5682, 0.0001], ["Se", 0.1744, 0.5678, 0.1264], ["W", 0.5081, 0.4022, 0.0631], ["Se", 0.1743, 0.0691, 0.9995], ["Se", 0.1743, 0.0688, 0.1273], ["W", 0.6744, 0.7345, 0.063], ["Se", 0.3409, 0.4018, 0.9997], ["Se", 0.3417, 0.4017, 0.127], ["W", 0.842, 0.0683, 0.0629], ["Se", 0.5082, 0.7344, 0.9993], ["Se", 0.5086, 0.7351, 0.127], ["W", 0.6749, 0.2358, 0.0621], ["Se", 0.34, 0.9035, 0.0014], ["Se", 0.3413, 0.9024, 0.1269], ["W", 0.8414, 0.5691, 0.0627], ["Se", 0.5072, 0.2355, 0.9992], ["Se", 0.509, 0.2354, 0.1256], ["W", 0.0088, 0.9018, 0.0631], ["Se", 0.6742, 0.5682, 0.9994], ["Se", 0.6749, 0.5683, 0.1268], ["W", 0.0071, 0.4008, 0.0631], ["Se", 0.6744, 0.0673, 0.9992], ["Se", 0.6738, 0.0686, 0.1252], ["Al", 0.1338, 0.7705, 0.6804], ["Si", 0.963, 0.6862, 0.8604], ["O", 0.5445, 0.296, 0.4298], ["O", 0.0958, 0.8505, 0.3917], ["O", 0.8928, 0.3485, 0.3894], ["O", 0.9243, 0.5386, 0.5972], ["O", 0.3129, 0.4019, 0.6706], ["O", 0.4641, 0.8371, 0.6309], ["O", 0.4494, 0.0789, 0.3695], ["O", 0.7688, 0.7562, 0.2503], ["O", 0.1472, 0.6435, 0.4342], ["Al", 0.3393, 0.9248, 0.7539], ["Al", 0.4125, 0.515, 0.7213], ["O", 0.5301, 0.6621, 0.7647], ["Al", 0.0491, 0.6803, 0.3967], ["Al", 0.6596, 0.1737, 0.5767], ["N", 0.2789, 0.5173, 0.4814], ["Si", 0.0315, 0.5028, 0.6187], ["O", 0.2217, 0.7558, 0.7349], ["O", 0.4242, 0.6531, 0.3316], ["Si", 0.6719, 0.5228, 0.6671], ["O", 0.5699, 0.533, 0.5631], ["O", 0.4334, 0.2936, 0.3427], ["O", 0.8632, 0.8586, 0.4069], ["O", 0.0853, 0.3344, 0.8234], ["Si", 0.8344, 0.2424, 0.44], ["Al", 0.6192, 0.9003, 0.5943], ["O", 0.3791, 0.05, 0.4867], ["O", 0.793, 0.6658, 0.6441], ["Al", 0.0273, 0.3154, 0.368], ["Si", 0.3799, 0.7785, 0.8419], ["Al", 0.6701, 0.0476, 0.7097], ["Al", 0.2087, 0.9836, 0.6135], ["N", 0.2527, 0.2792, 0.2738], ["O", 0.9154, 0.3343, 0.4877], ["O", 0.1751, 0.0665, 0.552], ["O", 0.4132, 0.7563, 0.4241], ["Al", 0.4381, 0.9772, 0.6472], ["N", 0.517, 0.2918, 0.2468], ["Al", 0.5512, 0.1891, 0.474], ["Al", 0.0535, 0.1702, 0.4551], ["Al", 0.5251, 0.3534, 0.5715], ["Si", 0.4458, 0.7827, 0.3639], ["Si", 0.6363, 0.8089, 0.7911], ["O", 0.9797, 0.7129, 0.7161], ["O", 0.3614, 0.5872, 0.6], ["O", 0.6166, 0.8783, 0.3686], ["O", 0.4162, 0.4712, 0.4061], ["O", 0.7797, 0.5133, 0.2932], ["O", 0.9019, 0.1474, 0.4253], ["N", 0.7974, 0.0216, 0.2357], ["Al", 0.679, 0.3366, 0.2746], ["O", 0.0154, 0.9919, 0.25], ["O", 0.4556, 0.2193, 0.7182], ["Al", 0.9785, 0.3035, 0.5413], ["Si", 0.5224, 0.2413, 0.3723], ["O", 0.2804, 0.9279, 0.6715], ["O", 0.0658, 0.8435, 0.8461], ["N", 0.0082, 0.4872, 0.7613], ["O", 0.1611, 0.6416, 0.643], ["Si", 0.4175, 0.3307, 0.283], ["N", 0.0509, 0.8262, 0.6265], ["O", 0.4947, 0.9773, 0.7156], ["Al", 0.3185, 0.956, 0.3334], ["N", 0.3089, 0.7442, 0.5196], ["Al", 0.1519, 0.0901, 0.2906], ["O", 0.5776, 0.0027, 0.5516], ["Si", 0.6817, 0.6769, 0.5343], ["O", 0.0859, 0.0633, 0.3549], ["O", 0.7595, 0.7971, 0.8135], ["O", 0.1868, 0.5317, 0.2558], ["Si", 0.848, 0.1723, 0.2638], ["Al", 0.901, 0.1664, 0.6396], ["Al", 0.8465, 0.4693, 0.3542], ["O", 0.3756, 0.9011, 0.8159], ["N", 0.3408, 0.3168, 0.577], ["O", 0.3359, 0.4192, 0.7788], ["N", 0.9799, 0.2457, 0.3011], ["Al", 0.0814, 0.4834, 0.831], ["O", 0.2323, 0.1708, 0.8416], ["O", 0.0979, 0.4613, 0.5706], ["Al", 0.185, 0.2371, 0.6683], ["N", 0.5452, 0.5552, 0.8607], ["Si", 0.2851, 0.6682, 0.461], ["N", 0.2811, 0.6147, 0.8183], ["O", 0.6592, 0.7946, 0.5607], ["O", 0.666, 0.658, 0.4725], ["Si", 0.172, 0.2085, 0.5686], ["O", 0.908, 0.9297, 0.7011], ["Al", 0.1604, 0.3696, 0.2829], ["Al", 0.8914, 0.567, 0.7533], ["O", 0.8455, 0.6797, 0.8979], ["O", 0.323, 0.6059, 0.708], ["Si", 0.0348, 0.9499, 0.3968], ["O", 0.8348, 0.9351, 0.3204], ["O", 0.7319, 0.4797, 0.7175], ["O", 0.593, 0.2592, 0.5374], ["O", 0.8355, 0.2177, 0.5821], ["O", 0.7131, 0.9534, 0.7565], ["O", 0.3475, 0.7679, 0.9026], ["O", 0.1978, 0.2051, 0.7335], ["N", 0.6773, 0.6688, 0.3581], ["O", 0.7321, 0.2312, 0.7178], ["Al", 0.4213, 0.4748, 0.616], ["N", 0.035, 0.5875, 0.8716], ["O", 0.2547, 0.0187, 0.291], ["Al", 0.6082, 0.2714, 0.6854], ["Si", 0.8575, 0.9184, 0.2599], ["O", 0.849, 0.6083, 0.812], ["O", 0.1439, 0.3108, 0.4154], ["O", 0.8621, 0.5906, 0.4045], ["Al", 0.9156, 0.3286, 0.7235], ["Al", 0.9281, 0.807, 0.6769], ["Al", 0.171, 0.2566, 0.7982], ["Al", 0.2717, 0.5775, 0.5446], ["Al", 0.4189, 0.5593, 0.8199], ["Al", 0.3944, 0.9243, 0.5319], ["N", 0.6121, 0.3828, 0.6325], ["N", 0.2367, 0.0051, 0.7617], ["Al", 0.2079, 0.6067, 0.7529], ["Al", 0.703, 0.6162, 0.2904], ["O", 0.171, 0.4593, 0.3418], ["O", 0.0178, 0.0664, 0.7977], ["O", 0.2888, 0.266, 0.4717], ["O", 0.5814, 0.1399, 0.6372], ["O", 0.5393, 0.8142, 0.835], ["Al", 0.3346, 0.6761, 0.6487], ["Al", 0.9125, 0.6845, 0.5928], ["Si", 0.2955, 0.4023, 0.4453], ["Al", 0.2525, 0.1018, 0.4893], ["Al", 0.7269, 0.6527, 0.8498], ["N", 0.0652, 0.1955, 0.6169], ["O", 0.0282, 0.59, 0.3386], ["O", 0.2411, 0.1166, 0.6588], ["Al", 0.9014, 0.0245, 0.749], ["O", 0.549, 0.5595, 0.6743], ["O", 0.6743, 0.3115, 0.3442], ["Al", 0.195, 0.6161, 0.3183], ["O", 0.0883, 0.0308, 0.4525], ["Si", 0.2923, 0.1306, 0.7209], ["Al", 0.759, 0.6636, 0.4201], ["Al", 0.1256, 0.995, 0.8133], ["O", 0.9221, 0.1742, 0.7132], ["O", 0.7294, 0.0154, 0.6464], ["O", 0.8346, 0.7049, 0.5413], ["Al", 0.4888, 0.5538, 0.3516], ["N", 0.7557, 0.2427, 0.2469], ["Si", 0.7357, 0.8405, 0.363], ["N", 0.3192, 0.799, 0.3345], ["O", 0.068, 0.2182, 0.5208], ["O", 0.6763, 0.1591, 0.4508], ["O", 0.3502, 0.9817, 0.5858], ["O", 0.9712, 0.3768, 0.6587], ["O", 0.5188, 0.5006, 0.2893], ["H", 0.4682, 0.206, 0.2261], ["H", 0.6999, 0.1937, 0.2155], ["H", 0.1966, 0.5625, 0.221], ["H", 0.7173, 0.9853, 0.2119], ["H", 0.3674, 0.8523, 0.9182], ["H", 0.3278, 0.206, 0.8457], ["H", 0.1108, 0.6336, 0.8977], ["H", 0.5163, 0.4927, 0.8913]]}, "definitions": "The barrier for holes is the channel's valence edge less the insulator's, and that for electrons is the insulator's conduction edge less the channel's. By our own rule, the glass's valence edge passes over one filled level for every 20 anions, which in oxides usually puts it 0.2 to 0.7 eV under the highest, and with nitrogen can put it further. Its conduction edge passes over up to as many empty levels that are spread over fewer than ten atoms.", "notes_on_the_results": {"caveats": ["The barriers rest on the dipoles of the film's faces, which the potential and the assumed amount of hydrogen set, and the standard errors leave that out. The potential feels no long-range field, and nothing keeps a film unpolarised. So a stack's barriers are for the film's middle, between faces whose own can differ by up to 1 eV in the stacks that count. An insulator that is grown on a sheet may meet it quite differently, and its screening of the sheet's gap isn't included."]}, "run_times": ["r²SCAN and HSE06 on the channel in our DFT code, 2 runs (3 to 12 atoms): 24 to 45 s each on 16 vCPUs (AMD EPYC, Intel Xeon).", "melt and quench of the film with PET-MAD, 16 runs (162 atoms): 1,344 to 4,142 s each on 4 vCPUs (AMD EPYC, Intel Xeon).", "relaxation of the sheet on the film with PET-MAD and D3, 16 runs (198 atoms): 381 to 976 s each on 4 vCPUs (AMD EPYC).", "r²SCAN+rVV10 relaxation of the stack in our DFT code, 16 runs (198 atoms): 73 to 324 s each on 16 vCPUs (AMD EPYC, Intel Xeon).", "melt, quench and vibrations of the glass with PET-MAD, on its energy's gradient, 6 runs (125 atoms): 3,963 to 4,292 s each on 4 vCPUs (AMD EPYC).", "r²SCAN relaxation of the glass in our DFT code, 6 runs (125 atoms): 87 to 322 s each on 16 vCPUs (AMD EPYC).", "levels of the glass in our DFT code, once with HSE06 and twice with dielectric-dependent PBE0, 6 runs (125 atoms): 143 to 251 s each on 16 vCPUs (AMD EPYC, Intel Xeon)."]}